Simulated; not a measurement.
{"formula": "FeO", "space_group": "C2/m", "property": "sound speeds, the Debye temperature, and rough estimates of the thermal conductivity", "method": {"name": "Christoffel's equation for sound, starting from the crystal as relaxed in r²SCAN+D4", "program": "dft", "in_general": "The elastic constants, from strained cells in the ground state's own method, give the speeds and the Debye temperature. Cahill's model gives the conductivity of a glass, and Slack's formula a rough one for the crystal, with no scattering calculated and the anharmonicity guessed from Poisson's ratio. In our test on 51 measured crystals, with r²SCAN's elastic constants, Slack's was typically off by a factor of 2.6, either way. The ground state's own program gives the stresses. Our own scripts fit the elastic constants to them, and apply the published formulas.", "caveats": ["Real wüstite lacks some of its Fe. This is ideal FeO, starting from the slightly rhombohedral cell that was measured at 10 K."]}, "structure": {"cell": {"a": 5.044, "b": 3.019, "c": 3.047, "beta": 121.68}, "sites": [["Fe", "2a", 0, 0, 0], ["O", "2d", 0, 0.5, 0.5]], "relaxed_in": "r²SCAN+D4", "starting_structure": "a measured one from the Crystallography Open Database"}, "values": {"longitudinal_sound_speed_of_a_polycrystal_in_km/s": null, "shear_sound_speed_of_a_polycrystal_in_km/s": null, "Debye_mean_of_the_sound_speeds_in_km/s": null, "highest_sound_speed_in_any_direction_in_km/s": null, "lowest_sound_speed_in_any_direction_in_km/s": null, "acoustic_impedance_of_a_polycrystal_in_MRayl": null, "Debye_temperature_from_the_elastic_constants_in_K": null, "least_lattice_thermal_conductivity_at_300_K_by_Cahill's_model_in_W/(m_K)": null, "lattice_thermal_conductivity_at_300_K_by_Slack's_formula_in_W/(m_K)": null}, "notes_on_the_results": {"notes": ["Sound, from the elastic constants by the DFT code's r²SCAN+D4: not settled. By the program dftd4, D4's coefficients change steeply with the strain, as they do at a step in that term, so the stresses give no reliable elastic constants."]}, "run_times": {"this_calculation": ["r²SCAN+D4 relaxation in a fixed cell for the elastic constants, 9 runs (4 atoms, 25×25×25 k-mesh, spin-polarised, 1 step): 74 s to 6.7 min each on 16 vCPUs, summing to 29 min.", "dftd4, D4 dispersion coefficients under strain (4 atoms): 1 s on 4 vCPUs (Intel Xeon).", "Together these used 7.9 vCPU-hours."]}}